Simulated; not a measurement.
{"formula": "Y3Rh8In", "space_group": "R3m", "property": "Bader charges", "method": {"name": "r²SCAN, with Bader's analysis of the density", "program": "our DFT code", "known_error": "In our tests on over 100 crystals, our DFT code's and VASP's mean charges of an element differed by 0.01 e in the median, and by about 0.3 e at most, in perchlorates, where our DFT code's match a calculation with all the electrons."}, "notes": ["Sites are numbered by element in the order of the structure's list, and are given only where an element's atoms differ by 0.05 e or more.", "A Bader charge is not an oxidation state: in a salt it's usually smaller, and in an alloy it also counts how the atoms share the space.", "Our own script averages the atoms' charges, and gives any maximum of the density on a bond between two like atoms of a non-metal or metalloid to those atoms.", "Electrons between the atoms, as in an electride, count as an atom's unless the density has a maximum there."], "structure": {"cell": {"a": 5.272, "c": 25.86}, "sites": [["Y", "3a", 0, 0, 0], ["Y", "3a", 0, 0, 0.1277], ["Y", "3a", 0, 0, 0.5075], ["Rh", "3a", 0, 0, 0.3154], ["Rh", "3a", 0, 0, 0.8155], ["Rh", "9b", 0.1672, 0.8328, 0.3986], ["Rh", "9b", 0.167, 0.833, 0.8996], ["In", "3a", 0, 0, 0.63]], "relaxed_in": "r²SCAN", "starting_structure": "a calculated one from the Alexandria database"}, "values": {"mean_charges_e": {"Y": 1.68, "Rh": -0.69, "In": 0.46}, "charges_of_unlike_sites_e": {"Rh1": -0.59, "Rh2": -0.79, "Rh3": -0.72, "Rh4": -0.66}, "mean_basin_volumes_Å3": {"Y": 14.3, "Rh": 18.3, "In": 18.2}}, "ground_state": {"method": "r²SCAN", "program": "our DFT code", "energy_above_hull_meV_per_atom": 30, "magnetic_order": "none"}, "run_times": {"this_property": ["Our DFT code, r²SCAN single point with Bader charges (12 atoms, 500 k-points): 64 s on 4 vCPUs (AMD EPYC)."]}}